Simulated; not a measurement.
{"formula": "Au8Al2Sn", "space_group": "C2/m", "property": "optical response and colour of a metal", "method": {"name": "r²SCAN", "program": "dft", "known_error": "In our tests on 21 metals, its reflectance near 633 nm missed the measured one by 4 percentage points in the median, but by 19 to 28 in copper, TiN and AuAl₂, and in an earlier test by 38 in VN."}, "notes": ["The spectrum is that of independent particles, without local fields or spin–orbit coupling. The free electrons' damping isn't calculated, but taken as 0.1 eV. The transitions between bands are smeared by 0.1 eV, and their lifetimes, which would smooth peaks and dips, are left out.", "A reflectance is a flat surface's at normal incidence, and the colour is that of its mirror reflection in daylight. They and ε are means over polarisations. The film is free-standing and has that mean ε, and the sunlight is AM1.5G. The sphere is far smaller than the wavelength, and a value for a range is a mean over photon energy.", "r²SCAN puts the filled d bands of Au too high, so any transitions from them begin too low, in a true metal by some tenths of an eV.", "The lowest plasmon is taken as the first energy at which ε₁ rises through zero with an ε₂ under 2, or under 5 if that zero is sharp."], "structure": {"cell": {"a": 16.183, "b": 3.812, "c": 6.651, "beta": 105.24}, "sites": [["Au", "4i", 0.0919, 0, 0.4411], ["Au", "4i", 0.1767, 0, 0.9386], ["Au", "4i", 0.3194, 0, 0.7309], ["Au", "4i", 0.4522, 0, 0.2756], ["Al", "4i", 0.2959, 0, 0.3305], ["Sn", "2a", 0, 0, 0]], "relaxed_in": "r²SCAN", "starting_structure": "a calculated one from the Alexandria database"}, "values": {"unscreened_plasma_energy_of_free_electrons_eV": 6.04, "least_unscreened_plasma_energy_over_polarisations_eV": 5.95, "polarisation_of_plasmon_and_onset": "none, as they are those of the mean ε", "lowest_plasmon_eV": null, "interband_onset_eV": null, "reflectance_percent": {"450 nm": 72, "550 nm": 73, "633 nm": 74, "650 nm": 74}, "permittivity_at_633_nm": {"ε1": -18, "ε2": 22}, "interband_ε2": {"0.5 eV": 114, "0.75 eV": 70, "1 eV": 50, "1.25 eV": 38, "1.5 eV": 31, "2 eV": 20, "3 eV": 7.9, "5 eV": 4.7}, "plasmonic_quality_−ε1/ε2_at_633_nm": 0.85, "colour_CIELAB": {"L*": 88, "a*": 0, "b*": 1, "C*": 1}, "sunlight_absorbed_by_an_opaque_piece_percent": 24, "daylight_through_a_10_nm_film_percent": 20, "width_of_hyperbolic_range_eV": 0.0, "absorption_of_a_small_sphere_in_water_um2_per_um3": {"400 to 700 nm": 13, "700 to 1350 nm": 2.9}, "mean_interband_ε2_from_800_to_2500_nm": 55}, "ground_state": {"method": "r²SCAN", "program": "dft", "energy_above_hull_meV_per_atom": 44, "magnetic_order": "none"}, "notes_on_the_results": {"notes": ["The free electrons' plasma energy is 6.04 eV (6.1 at 5° from a, 6.0 along b and 6.0 nearly perpendicular to the ab plane). The mean ε₁ first rises through zero at 10.66 eV, but with an ε₂ of 2.1 that is too damped to count as a plasmon. With such a loss a zero counts only if its width is under a fifth of its energy, and this one's width is 9.88 eV. The mean ε has no plasmon up to 21 eV.", "The mean ε₂ of the transitions between bands is already over 1 at 0.3 eV, the lowest energy that is looked at, so no onset is given.", "At 633 nm, depending on the polarisation, the reflectance runs from 69 to 77%, a contrast of 8 points.", "The absorption of a small sphere of it in water has no strong, clear peak between 0.5 and 5 eV, but rises to 92 μm² per μm³ by 5 eV. The sphere's plasmon needs ε₁ near −3.5 and a small ε₂."]}, "run_times": {"this_property": ["r²SCAN single point with independent-particle optics (11 atoms, 336 k-points, 147 bands, k·p interpolation between the k-points): 55 s on 16 vCPUs (AMD EPYC)."]}}